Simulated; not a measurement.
{"formula": "BaTiO3", "space_group": "P4mm", "property": "a dopant's or impurity's charge states, levels and formation energy", "of": {"defect": "Er on Ba's site"}, "series": ["Guests on Ba's site in BaTiO3 (P4mm)", "Er on Ba's site in different crystals"], "results": {"r²SCAN": {"method": {"name": "r²SCAN supercell at one k-point, searched from several starting structures in PBEsol, corrected for its size, and set against HSE06's band edges, with the energies of the states that are stable or nearly so from a larger supercell of 130 atoms, with the 4f electrons of Er held in the core, as many as Er³⁺ has", "program": "VASP 6.6.1 for the supercells and the alignment of the band edges, and our DFT code for the host's permittivities, gap in HSE06 and competing phases, with our own scripts for the search, the relaxations and the size correction", "known_error": "As it's run here, 16 levels of single donors were 0.12 eV from measured ones on average, or 39% of their mean depth. It gave no value for 4 more, which may be the harder ones. The tests of the method as it's run here weren't blind: the calculation, and our rules for which values count, were refined after results on those cases had been seen, though nothing was fitted to them. With earlier builds and no larger supercell, a blind test missed our pass mark on 20 donors, whose depths were 0.15 eV from measured ones on average (75% of the mean depth). Any level at which the 4f shell of Er gains or loses an electron is missing, and so is any charge that needs one. Formation energies were checked only for 8 interstitial 3d metals in Si, and were 0.43 eV (16%) from measured ones on average, and mostly too low.", "formation_energies": "They are VASP's, all raised by 0.33 eV, which is our DFT code's difference from it on single points at a charge of +1, each with its own elements. That is because VASP's PAW files here are lighter. The codes' difference can change with the guest's valence and bonds, so at another charge most of that shift may not apply."}, "values": {"host_band_gap_in_HSE06_eV": 3.31, "stable_charges": [1, 0], "further_charges_may_be_stable": true, "transition_levels": [{"charges": "+1/0", "rests_on": "a hydrogen-like model with r²SCAN's band mass", "above_valence_band_eV": 3.31, "below_conduction_band_eV": 0.0, "kind": "shallow donor"}], "formation_energy_with_fermi_level_at_valence_band_top_eV": {"+1": -3.43, "0": -0.13}, "formation_energy_with_fermi_level_in_mid_gap_eV": -1.78, "growth_for_these_energies": {"chemical_potentials_from_elements_at_0_K_eV": {"Er": 0.0, "Ba": 0.0}}}, "bader_charges": {"method": "Bader's partition of r²SCAN's density in our DFT code, on VASP's structures and spins, in units of e. They are usually much smaller than formal charges.", "by_the_cell's_charge": {"+1": {"guest": 2.22, "atom_that_it_replaces": 1.57, "nearest_neighbours": [{"element": "O", "count": 5, "mean_charge": -1.32, "in_the_perfect_crystal": -1.29}]}}}, "second_code": {"method": "Our DFT code repeated the stable states in r²SCAN as single points on VASP's structures and spins, with its own PAW files and its own energies of the elements. It then searched each for a lower electronic state, with the spin free and the atoms held. The structures, the band edges, any change in a larger supercell and any hydrogen-like estimate are taken from the first calculation, so those aren't checked.", "formation_energy_from_the_elements_in_mid_gap": {"VASP_eV": -2.11, "dft_eV": -1.78, "difference_as_percent": 15.7}, "search_by_charge": {"+1": "It found no state more than 0.05 eV lower."}}}, "HSE06": {"method": {"name": "HSE06 supercell at one k-point, with the atoms relaxed from where r²SCAN left them after a search in PBEsol, and corrected for its size, with r²SCAN's changes of energy in a larger supercell of 130 atoms, with the 4f electrons of Er held in the core, as many as Er³⁺ has", "program": "Our DFT code, after the semilocal runs in VASP 6.6.1, with our own scripts for the search, the relaxations and the size correction", "known_error": "As it's run here, 19 levels of single donors were 0.10 eV from measured ones on average, or 32% of their mean depth. It gave no value for 1 more, which may be the harder ones. The tests of the method as it's run here weren't blind: the calculation, and our rules for which values count, were refined after results on those cases had been seen, though nothing was fitted to them. With an earlier build of VASP, no larger supercell and the atoms held, a blind test missed our pass mark on 20 donors, whose depths were 0.13 eV from measured ones on average (59% of the mean depth). Any level at which the 4f shell of Er gains or loses an electron is missing, and so is any charge that needs one."}, "values": {"host_band_gap_eV": 3.35, "stable_charges": [1, 0], "further_charges_may_be_stable": true, "transition_levels": [{"charges": "+1/0", "above_valence_band_eV": 3.34, "below_conduction_band_eV": 0.01}]}}, "DD-RSH-CAM": {"method": {"name": "DD-RSH-CAM supercell at one k-point, with the atoms relaxed from where r²SCAN left them after a search in PBEsol, and corrected for its size, with r²SCAN's changes of energy in a larger supercell of 130 atoms, with the 4f electrons of Er held in the core, as many as Er³⁺ has", "program": "Our DFT code, after the semilocal runs in VASP 6.6.1, with our own scripts for the search, the relaxations and the size correction", "known_error": "As it's run here, 20 levels of single donors were 0.15 eV from measured ones on average, or 50% of their mean depth, and mostly too deep. The tests of the method as it's run here weren't blind: the calculation, and our rules for which values count, were refined after results on those cases had been seen, though nothing was fitted to them. With an earlier build of VASP, no larger supercell and the atoms held, a blind test missed our pass mark on 17 donors, whose depths were 0.19 eV from measured ones on average (79% of the mean depth). Any level at which the 4f shell of Er gains or loses an electron is missing, and so is any charge that needs one."}, "values": {"host_band_gap_eV": 4.31, "stable_charges": [1, 0], "further_charges_may_be_stable": true, "transition_levels": [{"charges": "+1/0", "above_valence_band_eV": 3.66, "below_conduction_band_eV": 0.65}], "capture_of_a_carrier": {"charge_before": 0, "captures": "hole", "zero_phonon_line_eV": 3.66, "relaxation_energy_eV": 1.09, "mean_phonon_energy_meV": 84, "huang_rhys_factor": 13.0, "classical_barrier_to_nonradiative_capture_eV": 1.51, "emission_peak_if_radiative_eV": 2.57, "emission_width_at_300_K_eV": 0.74}}}}, "agreement": "The functionals r²SCAN, HSE06 and DD-RSH-CAM agree that this defect can turn positive (a donor level), and that it is stable at a charge of +1 and 0. A level counts here however deep it is, and needn't dope the crystal. Further charges may be stable in each. The one level that can be compared is (+1/0): r²SCAN, HSE06 and DD-RSH-CAM put it 100%, 100% and 85% of the way up their gaps, and differ by 15% of the gap. In r²SCAN it is taken as shallow, with a hydrogen-like model's depth. These results aren't independent: the hybrids start from r²SCAN's structures and spins, or from each other's, and try no other charge, and r²SCAN takes HSE06's band edges.", "formation_energy_from_the_elements_in_mid_gap": {"about": "The guest comes from its element at 0 K, and any atom that it replaces returns to its own, so no compound limits their chemical potentials. The Fermi level is in the middle of HSE06's gap, and each method has its own lowest charge there. The elements have r²SCAN's structures and magnetic orders in each method, but for weak moments and moves worth under 0.05 eV, and any change that r²SCAN found in a larger supercell is added in each. Unless it's noted otherwise, the r²SCAN and rev-vdW-DF2 values are VASP's, shifted by our DFT code's difference from it on single points in r²SCAN. The HSE06 value comes from the same code and supercells as its levels, with no dispersion forces. The rev-vdW-DF2 value comes from single points in VASP on r²SCAN's structures and spins, at each charge within 0.5 eV of the lowest in r²SCAN. HSE06's and rev-vdW-DF2's formation energies haven't been checked against measurements. The shift of VASP's values is 0.33 eV upwards. The 4f electrons of Er are held in the core, in the metal too, which may move all these values alike by some tenths of an eV.", "r²SCAN": {"program": "VASP, shifted towards our DFT code", "charge": 1, "energy_eV": -1.78}, "HSE06": {"program": "our DFT code", "charge": 1, "energy_eV": -1.92, "by_charge_with_fermi_level_at_valence_band_top_eV": {"+1": -3.59, "0": -0.25}}, "rev-vdW-DF2": {"program": "VASP, shifted towards our DFT code", "charge": 1, "energy_eV": -1.4}, "agreement": {"on_the_sign": "they agree", "spread_eV": 0.52, "spread_as_percent_of_the_mean_size": 31}}, "explaining_quantities": {"about": "These are for the first supercell, and the charges that came out stable, except those whose energy is only an estimate. Each functional relaxes from the last one's structure, and stops once it's predicted to gain under 8 meV more (16 in r²SCAN, after its first step), so distances may be a few hundredths of an Å off its own minimum, or still the last one's. One k-point can split bonds that should be equal, by as much as 6% for a soft centre in a narrow gap, and so a splitting of that size doesn't show a real distortion. A guest's move off its site may be false too. Orbitals are Kohn–Sham ones at the supercell's one k-point, which misses the band edges, and count from that functional's own valence-band top with no correction for the cell's charge, so they aren't transition levels. The nearest atoms needn't all be bonded.", "host_band_edges_on_r²SCAN's_structure_with_the_mean_potentials_aligned": {"r²SCAN": {"valence_band_top_eV": 0.0, "conduction_band_bottom_eV": 2.18}, "HSE06": {"valence_band_top_eV": -0.72, "conduction_band_bottom_eV": 2.58}}, "r²SCAN": {"moments_and_shares": "within VASP's atomic spheres", "nearest_atoms_of_the_replaced_atom_Å": {"O": [2.8, 2.8, 2.81, 2.81, 2.81, 2.81, 2.81, 2.81, 2.91, 2.91, 2.92, 2.92]}, "by_charge": {"+1": {"nearest_atoms_Å": {"O": [2.25, 2.26, 2.28, 2.28, 2.67, 2.76, 2.77, 2.82], "Ti": [3.22, 3.24, 3.25, 3.26]}, "guest_off_its_site_Å": 0.6, "largest_move_of_a_host_atom_Å": 0.2, "the_cell's_moment_μB": 0, "highest_filled_orbital": {"eV": -0.29, "percent_on_the_guest": 0}, "lowest_empty_orbital": {"eV": 2.53, "percent_on_the_guest": 0}}}}, "HSE06": {"moments_and_shares": "Hirshfeld's and Voronoi's, in our DFT code", "nearest_atoms_of_the_replaced_atom_Å": {"O": [2.78, 2.79, 2.79, 2.79, 2.81, 2.81, 2.82, 2.82, 2.93, 2.93, 2.93, 2.94]}, "by_charge": {"+1": {"nearest_atoms_Å": {"O": [2.27, 2.28, 2.3, 2.3, 2.69, 2.77, 2.78, 2.83], "Ti": [3.24, 3.27, 3.27, 3.27]}, "guest_off_its_site_Å": 0.57, "largest_move_of_a_host_atom_Å": 0.18, "the_cell's_moment_μB": 0, "highest_filled_orbital": {"eV": -0.29, "percent_on_the_guest": 0}, "lowest_empty_orbital": {"eV": 3.75, "percent_on_the_guest": 0}}, "0": {"nearest_atoms_Å": {"O": [2.25, 2.29, 2.29, 2.31, 2.62, 2.71, 2.81, 2.85], "Ti": [3.21, 3.24, 3.26, 3.31]}, "guest_off_its_site_Å": 0.58, "largest_move_of_a_host_atom_Å": 0.23, "the_cell's_moment_μB": 1, "moment_on_the_guest_μB": 0.0, "highest_filled_orbital": {"eV": 2.43, "percent_on_the_guest": 0}, "lowest_empty_orbital": {"eV": 3.97, "percent_on_the_guest": 0}}}}, "DD-RSH-CAM": {"moments_and_shares": "Hirshfeld's and Voronoi's, in our DFT code", "nearest_atoms_of_the_replaced_atom_Å": {"O": [2.78, 2.79, 2.79, 2.79, 2.81, 2.81, 2.82, 2.82, 2.93, 2.93, 2.93, 2.94]}, "by_charge": {"+1": {"nearest_atoms_Å": {"O": [2.27, 2.28, 2.3, 2.3, 2.7, 2.77, 2.77, 2.83], "Ti": [3.24, 3.27, 3.27, 3.28]}, "guest_off_its_site_Å": 0.56, "largest_move_of_a_host_atom_Å": 0.18, "the_cell's_moment_μB": 0, "highest_filled_orbital": {"eV": -0.29, "percent_on_the_guest": 0}, "lowest_empty_orbital": {"eV": 4.74, "percent_on_the_guest": 0}}, "0": {"nearest_atoms_Å": {"O": [2.25, 2.29, 2.3, 2.31, 2.61, 2.72, 2.84, 2.86], "Ti": [3.2, 3.24, 3.26, 3.31]}, "guest_off_its_site_Å": 0.57, "largest_move_of_a_host_atom_Å": 0.23, "the_cell's_moment_μB": 1, "moment_on_the_guest_μB": 0.0, "highest_filled_orbital": {"eV": 1.93, "percent_on_the_guest": 0}, "lowest_empty_orbital": {"eV": 4.94, "percent_on_the_guest": 0}}}}}, "structure": {"host": {"relaxed_in": "r²SCAN", "relaxed_by": "our DFT code", "cell": {"a": 3.972, "c": 4.113}, "sites": [["Ba", "1a", 0, 0, 0], ["Ti", "1b", 0.5, 0.5, 0.4818], ["O", "1b", 0.5, 0.5, 0.0394], ["O", "2c", 0.5, 0, 0.5223]], "starting_structure": "a measured one from the Crystallography Open Database"}, "defect_in_r²SCAN": {"supercell_vectors_Å": [[-3.972, -7.944, -4.113], [3.972, -7.944, 4.113], [-7.944, 3.972, 4.113]], "the_16_nearest_atoms_from_the_guest_by_charge_Å": {"+1": [["O", -1.84, 0.03, -1.3], ["O", 0.02, -1.84, -1.31], ["O", 1.89, 0.02, -1.27], ["O", 0.02, 1.89, -1.28], ["O", -1.82, -1.82, 0.73], ["O", 1.9, -1.86, 0.74], ["O", -1.86, 1.91, 0.74], ["O", 1.92, 1.93, 0.74], ["Ti", -1.99, -2.0, -1.55], ["Ti", 2.05, -1.99, -1.54], ["Ti", 2.02, 2.04, -1.52], ["Ti", -2.0, 2.05, -1.54], ["O", -1.96, 0.04, 2.79], ["O", 0.04, -1.96, 2.79], ["O", 2.02, 0.03, 2.78], ["O", 0.03, 2.03, 2.77]]}}}, "notes": {"on all the methods": ["By its imaginary polar vibration the perfect crystal would distort at 0 K, and these numbers are for the undistorted form.", "Charges from +1 to −1 were calculated, in a supercell of 60 atoms whose images lie 9.8 Å apart. There, at one mean-value k-point, away from Γ, VASP relaxed 18 defect structures with PBEsol, and then, with r²SCAN, the best at each charge that the defect held. A relaxation stops, often at its first step in the second functional, once it is predicted to gain under 4 meV more in the first or 8 meV in the second (16 after its first step), and that gain is counted. One that runs out of steps may have up to 50 meV left. The size correction (after Kumagai and Oba) uses a static permittivity taken as 21 to over 200 by axis. In our DFT code's perturbation theory with r²SCAN a polar vibration is imaginary, at 130i cm⁻¹, so the crystal has no static permittivity of its own, and that vibration is taken as real and very soft. Of the structures in PBEsol, 4 began from random distortions, at a charge of +1. Where PBEsol left other forms near the best there, the lowest few were relaxed in r²SCAN too. That stage found no clearly lower state that is counted.", "The 4f electrons of Er are held in the core, so any band edge, level or trapping that they would bring is left out. At a charge of −1 the extra electrons spread widely from each of the search's usual starting structures that settled in PBEsol, whose conduction band lies too low. So four distorted starting structures were relaxed again at a k-point where that band lies 0.15 eV higher. None gave a settled structure with those electrons localised in the gap. A DX centre isn't ruled out.", "Only the nearest neighbours are listed, so longer bonds may be left out.", "Every value leaves out spin–orbit coupling, which in r²SCAN hardly changes the host's gap.", "The host was relaxed with its symmetry kept. On a coarser k-mesh that both codes took, VASP's gap with the supercell's PAW files differs from our DFT code's in HSE06 by −0.095 eV (−2.9%), and in DD-RSH-CAM by −0.104 eV (−2.4%). The conduction-band bottom is set by our DFT code's gap, so depths below it from VASP's cells would change by as much against VASP's own.", "DD-RSH-CAM's share of exact exchange comes from the electronic permittivity in r²SCAN, and wasn't made self-consistent. Fitted to the screening in the random-phase approximation on r²SCAN's bands, its inverse range is 1.45 Å⁻¹.", "The search can still miss a lower structure. In 91 settled defects of a random sample, twelve further random starting structures at each charge that they held lowered the least energy at some Fermi level by over 0.1 eV in 11, in r²SCAN's first supercell. The median of those falls was 0.4 eV (17% of the gap), and the largest 1.9 eV. Counting unstable charges too, 27 of 424 states fell by over 0.1 eV. This record's values include no such further random structures.", "To scale any error here, 0.1 eV is 3% of this crystal's gap in HSE06. The tests and other runs of ours that the methods' notes cite mostly used earlier builds of the programs."], "on r²SCAN": ["Aligned by the mean electrostatic potential, HSE06's valence-band top lies 0.73 eV below r²SCAN's, and its conduction-band bottom 0.40 eV above r²SCAN's, whose gap is 2.18 eV with the supercell's settings. Unless it is said below, a deep level stays put while those edges move, so its depth changes by that edge's shift.", "With r²SCAN, VASP also relaxed the states that are stable or nearly so in a larger supercell, of 130 atoms whose images lie 12.6 Å apart, and corrected them likewise. That changed their energies by −0.04 eV at +1. The results include those changes, while the structures are the first cell's. Any other charge takes the change of the nearest one that was repeated. Counting from the valence-band top, the first cell alone gave (+1/0) shallow, under 0.01 eV from the conduction-band bottom by a hydrogen-like model.", "The level (+1/0) is shallow: no deeper state of its electron was found by a search that began in PBEsol, and a hydrogen-like model with a calculated band mass of 0.67 free-electron masses binds it by under 0.01 eV.", "At a charge of +1, it has 8 O at 2.25 to 2.82 Å, where Ba had 12 O at 2.79 to 2.93 Å (of which 4 O are now 3.41 to 3.44 Å away), and lies 0.6 Å off the site.", "In such a compound of Ti, HSE06's gap may be too wide as well as too narrow, and the levels' depths err with it. The edges' error also passes into the formation energies of charged states, and of those with a shallow or localised carrier.", "The formation energies count from the elements at 0 K, and not from a real growth, since a compound that limits that is held out so that predictions can be checked on it. So they don't tell how readily the defect forms, and may be below zero."], "on HSE06": ["Our DFT code then relaxed the perfect cell and two of the defect's structures in HSE06, on the same lattice. The perfect cell's atoms moved by up to 0.03 Å, which gained 0.16 eV, and the defect's structures were given the same moves beforehand. The valence-band top and the gap of 3.35 eV are HSE06's by our DFT code for the crystal's own cell, whose atoms were relaxed likewise, but on a k-mesh and with its symmetry kept. That widened the gap by 0.04 eV.", "At each structure's end our DFT code searched for a lower electronic state, with the net spin free. The atoms were held in that search, so it can miss a state that is lower only once they have moved. For the states that count it found none more than 0.03 eV lower.", "With r²SCAN, VASP also relaxed the states that are stable or nearly so in a larger supercell, of 130 atoms whose images lie 12.6 Å apart, and corrected them likewise. That changed their energies by −0.04 eV at +1. HSE06 wasn't run in that cell, and its energies at those charges are given the same changes. Any other charge takes the change of the nearest one that was repeated.", "As the Fermi level rises through the gap, the defect's charge goes from +1 to 0. (+1/0) lies 3.34 eV above the valence-band top and 0.01 eV below the conduction-band bottom. No negative state was found to be stable in the gap.", "Counting from the valence-band top, the study from r²SCAN's energies, in HSE06's gap of 3.31 eV on r²SCAN's structure, has (+1/0) shallow, under 0.01 eV from the conduction-band bottom by a hydrogen-like model.", "At a charge of +1, it has 8 O at 2.27 to 2.83 Å, where Ba had 12 O at 2.78 to 2.94 Å (of which 4 O are now 3.41 to 3.44 Å away), and lies 0.6 Å off the site. At a charge of 0, with one unpaired electron and 73% of the atoms' spin on one Ti, it has 8 O at 2.25 to 2.85 Å, where Ba had 12 O at 2.78 to 2.94 Å (of which 4 O are now 3.41 to 3.47 Å away), and lies 0.6 Å off the site.", "The defect's own relaxation in HSE06 gained 0.04 eV at +1 and 0.22 eV at 0.", "In such a compound of Ti, HSE06's gap may be too wide as well as too narrow, and the levels' depths err with it."], "on DD-RSH-CAM": ["Our DFT code then relaxed the perfect cell and two of the defect's structures in DD-RSH-CAM, on the same lattice. The perfect cell's atoms moved by up to 0.04 Å, which gained 0.24 eV, and the defect's structures were given the same moves beforehand. The valence-band top and the gap of 4.31 eV are DD-RSH-CAM's by our DFT code for the crystal's own cell, whose atoms were relaxed likewise, but on a k-mesh and with its symmetry kept. That widened the gap by 0.05 eV. DD-RSH-CAM's share of exact exchange falls from 100% at short range to 18% at long range, which is the inverse of the crystal's electronic permittivity, and is half way between at 0.3 Å. Where a band edge is made of d levels whose shell isn't full, DD-RSH-CAM's gap can be far too wide: by 1 to 3 eV in the monoxides from MnO to NiO (Liu et al., 2020, J. Phys.: Condens. Matter 32, 015502). In our tests it is 0.7 eV too wide in TiO₂, whose shell is empty, and in LiCoO₂, whose cobalt has no moment, it is 6.5 eV where HSE06 gives 4.2.", "At each structure's end our DFT code searched for a lower electronic state, with the net spin free. The atoms were held in that search, so it can miss a state that is lower only once they have moved. For the states that count it found none more than 0.03 eV lower.", "With r²SCAN, VASP also relaxed the states that are stable or nearly so in a larger supercell, of 130 atoms whose images lie 12.6 Å apart, and corrected them likewise. That changed their energies by −0.04 eV at +1. DD-RSH-CAM wasn't run in that cell, and its energies at those charges are given the same changes. Any other charge takes the change of the nearest one that was repeated.", "As the Fermi level rises through the gap, the defect's charge goes from +1 to 0. (+1/0) lies 3.66 eV above the valence-band top and 0.65 eV below the conduction-band bottom. No negative state was found to be stable in the gap.", "Counting from the valence-band top, the study from r²SCAN's energies, in HSE06's gap of 3.3 eV, has (+1/0) shallow, under 0.01 eV from the conduction-band bottom by a hydrogen-like model.", "At a charge of +1, it has 8 O at 2.27 to 2.83 Å, where Ba had 12 O at 2.77 to 2.95 Å (of which 4 O are now 3.40 to 3.43 Å away), and lies 0.6 Å off the site. At a charge of 0, with one unpaired electron and 82% of the atoms' spin on one Ti, it has 8 O at 2.25 to 2.86 Å, where Ba had 12 O at 2.77 to 2.95 Å (of which 4 O are now 3.40 to 3.46 Å away), and lies 0.6 Å off the site.", "The defect's own relaxation in DD-RSH-CAM gained 0.05 eV at +1 and 0.64 eV at 0.", "At a charge of 0 the defect can capture a hole from the valence-band top, which frees 3.66 eV. The atoms then move, by 1.6 amu^½ Å in mass-weighted distance, and give 1.09 eV to phonons, so the emission peaks at 2.57 eV. Of that relaxation, 0.30 eV is the correction for the cell's size, mostly for the ions' polarisation beyond it. The motion and its forces are only those within the cell. By the forces that set off that motion, the phonons' mean energy is 84 meV, and so the Huang–Rhys factor is 13. That makes the band 0.72 eV wide at half its height in the cold, and 0.74 eV at 300 K. The two states' parabolas cross 1.5 eV up, which is the classical barrier to capture without light. Any error in DD-RSH-CAM's gap passes into these energies. Stiff modes rule the phonons' mean energy, so the Huang–Rhys factor is a lower bound. This isn't the light of a transition within Er's own d or f shells, which wasn't calculated. This hybrid's light, as it's calculated here, wasn't checked against measurement."]}, "run_times": ["HSE06 single point, with a search for lower states, in our DFT code (60 atoms): 219 s on 8 vCPUs (AMD EPYC).", "HSE06 relaxation, with a search for lower states, in our DFT code, 3 runs (60 atoms): 163 to 1,105 s each on 8 vCPUs (AMD EPYC, Intel Xeon).", "HSE06 band edges of the host in our DFT code (5 atoms): 8 s on 16 vCPUs (AMD EPYC).", "HSE06 relaxation of the host's own cell in our DFT code (5 atoms): 14 s on 8 vCPUs (AMD EPYC).", "HSE06 band edges of the host in our DFT code (5 atoms): 40 s on 8 vCPUs (Intel Xeon).", "DD-RSH-CAM single point, with a search for lower states, in our DFT code, 2 runs (60 atoms): 189 to 339 s each on 8 vCPUs (AMD EPYC).", "DD-RSH-CAM relaxation, with a search for lower states, in our DFT code, 3 runs (60 atoms): 299 to 2,611 s each on 8 vCPUs (AMD EPYC, Intel Xeon).", "DD-RSH-CAM band edges of the host in our DFT code (5 atoms): 9 s on 16 vCPUs (AMD EPYC).", "DD-RSH-CAM relaxation of the host's own cell in our DFT code (5 atoms): 21 s on 8 vCPUs (AMD EPYC).", "DD-RSH-CAM band edges of the host in our DFT code (5 atoms): 21 s on 8 vCPUs (AMD EPYC).", "HSE06 single point of a reference in our DFT code, 2 runs (1 to 2 atoms): 19 to 30 s each on 8 vCPUs (AMD EPYC).", "r²SCAN single point, with a search for lower states, in our DFT code, 2 runs (60 atoms): 29 to 117 s each on 8 vCPUs (AMD EPYC, Intel Xeon).", "r²SCAN single point of a reference in our DFT code, 2 runs (1 to 2 atoms): 2 to 5 s each on 8 vCPUs (AMD EPYC)."]}